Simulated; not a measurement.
{"formula": "Ga3AlAs4", "space_group": "P-43m", "property": "a dopant's or impurity's charge states, levels and formation energy", "of": {"defect": "Te on As's site"}, "series": ["Guests on As's site in Ga3AlAs4 (P-43m)", "Te on As's site in different crystals"], "results": {"r²SCAN": {"method": {"name": "r²SCAN supercell at one k-point, searched from several starting structures in PBEsol, corrected for its size, and set against HSE06's band edges, with the energies of the states that are stable or nearly so from a larger supercell of 96 atoms at four k-points", "program": "VASP 6.6.1 for the supercells and the alignment of the band edges, and our DFT code for the host's permittivities, gap in HSE06 and competing phases, with our own scripts for the search, the relaxations and the size correction", "known_error": "As it's run here, 16 levels of single donors were 0.12 eV from measured ones on average, or 39% of their mean depth. It gave no value for 4 more, which may be the harder ones. The tests of the method as it's run here weren't blind: the calculation, and our rules for which values count, were refined after results on those cases had been seen, though nothing was fitted to them. With earlier builds and no larger supercell, a blind test missed our pass mark on 20 donors, whose depths were 0.15 eV from measured ones on average (75% of the mean depth). Formation energies were checked only for 8 interstitial 3d metals in Si, and were 0.43 eV (16%) from measured ones on average, and mostly too low.", "formation_energies": "They are VASP's, all lowered by 0.01 eV, which is our DFT code's difference from it on single points at a charge of +1, each with its own elements. That is because VASP's PAW files here are lighter."}, "values": {"host_band_gap_in_HSE06_eV": 1.67, "stable_charges": [1, 0], "transition_levels": [{"charges": "+1/0", "rests_on": "a hydrogen-like model with r²SCAN's band mass", "above_valence_band_eV": 1.66, "below_conduction_band_eV": 0.01, "kind": "shallow donor"}], "formation_energy_with_fermi_level_at_valence_band_top_eV": {"+1": -0.33, "0": 1.33, "-1": 3.51}, "formation_energy_with_fermi_level_in_mid_gap_eV": 0.5, "growth_for_these_energies": {"favours_the_defect": "most", "chemical_potentials_from_elements_at_0_K_eV": {"Te": -0.89, "As": -0.9}, "in_equilibrium_with": ["solid GaAs from the Materials Project", "solid GaTe from the Materials Project"]}}, "bader_charges": {"method": "Bader's partition of r²SCAN's density in our DFT code, on VASP's structures and spins, in units of e. They are usually much smaller than formal charges.", "by_the_cell's_charge": {"+1": {"guest": -0.79, "atom_that_it_replaces": -1.1, "nearest_neighbours": [{"element": "Ga", "count": 3, "mean_charge": 0.76, "in_the_perfect_crystal": 0.77}, {"element": "Al", "count": 1, "mean_charge": 2.09, "in_the_perfect_crystal": 2.1}]}}}, "second_code": {"method": "Our DFT code repeated the stable states in r²SCAN as single points on VASP's structures and spins, with its own PAW files and its own energies of the elements. It then searched each for a lower electronic state, with the spin free and the atoms held. The structures, the band edges, any change in a larger supercell and any hydrogen-like estimate are taken from the first calculation, so those aren't checked.", "formation_energy_from_the_elements_in_mid_gap": {"VASP_eV": 0.53, "dft_eV": 0.52, "difference_as_percent": -1.7}, "search_by_charge": {"+1": "It found no state more than 0.05 eV lower."}}}, "HSE06": {"method": {"name": "HSE06 supercell at one k-point, with the atoms relaxed from where r²SCAN left them after a search in PBEsol, and corrected for its size, with r²SCAN's changes of energy in a larger supercell of 96 atoms at four k-points", "program": "Our DFT code, after the semilocal runs in VASP 6.6.1, with our own scripts for the search, the relaxations and the size correction", "known_error": "As it's run here, 19 levels of single donors were 0.10 eV from measured ones on average, or 32% of their mean depth. It gave no value for 1 more, which may be the harder ones. The tests of the method as it's run here weren't blind: the calculation, and our rules for which values count, were refined after results on those cases had been seen, though nothing was fitted to them. With an earlier build of VASP, no larger supercell and the atoms held, a blind test missed our pass mark on 20 donors, whose depths were 0.13 eV from measured ones on average (59% of the mean depth)."}, "values": {"host_band_gap_eV": 1.67, "stable_charges": [1, 0], "transition_levels": [{"charges": "+1/0", "rests_on": "a hydrogen-like model with r²SCAN's band mass", "above_valence_band_eV": 1.67, "below_conduction_band_eV": 0.0, "kind": "shallow donor"}]}}, "DD-RSH-CAM": {"method": {"name": "DD-RSH-CAM supercell at one k-point, with the atoms relaxed from where r²SCAN left them after a search in PBEsol, and corrected for its size, with r²SCAN's changes of energy in a larger supercell of 96 atoms at four k-points", "program": "Our DFT code, after the semilocal runs in VASP 6.6.1, with our own scripts for the search, the relaxations and the size correction", "known_error": "As it's run here, 20 levels of single donors were 0.15 eV from measured ones on average, or 50% of their mean depth, and mostly too deep. The tests of the method as it's run here weren't blind: the calculation, and our rules for which values count, were refined after results on those cases had been seen, though nothing was fitted to them. With an earlier build of VASP, no larger supercell and the atoms held, a blind test missed our pass mark on 17 donors, whose depths were 0.19 eV from measured ones on average (79% of the mean depth)."}, "values": {"host_band_gap_eV": 1.89, "stable_charges": [1, 0], "transition_levels": [{"charges": "+1/0", "rests_on": "a hydrogen-like model with r²SCAN's band mass", "above_valence_band_eV": 1.89, "below_conduction_band_eV": 0.0, "kind": "shallow donor"}]}}}, "agreement": "The functionals r²SCAN, HSE06 and DD-RSH-CAM agree that this defect can turn positive (a donor level), and that it is stable at a charge of +1 and 0. A level counts here however deep it is, and needn't dope the crystal. The one level that can be compared is (+1/0): r²SCAN, HSE06 and DD-RSH-CAM make it shallow by the same hydrogen-like model, and differ by 1% of the gap. These results aren't independent: the hybrids start from r²SCAN's structures and spins, or from each other's, and try no other charge, and r²SCAN takes HSE06's band edges.", "formation_energy_from_the_elements_in_mid_gap": {"about": "The guest comes from its element at 0 K, and any atom that it replaces returns to its own, so no compound limits their chemical potentials. The Fermi level is in the middle of HSE06's gap, and each method has its own lowest charge there. The elements have r²SCAN's structures and magnetic orders in each method, but for weak moments and moves worth under 0.05 eV, and any change that r²SCAN found in a larger supercell is added in each. Unless it's noted otherwise, the r²SCAN and rev-vdW-DF2 values are VASP's, shifted by our DFT code's difference from it on single points in r²SCAN. The HSE06 value comes from the same code and supercells as its levels, with no dispersion forces. The rev-vdW-DF2 value comes from single points in VASP on r²SCAN's structures and spins, at each charge within 0.5 eV of the lowest in r²SCAN. HSE06's and rev-vdW-DF2's formation energies haven't been checked against measurements.", "r²SCAN": {"program": "VASP, shifted towards our DFT code", "charge": 1, "energy_eV": 0.52}, "HSE06": {"program": "our DFT code", "charge": 1, "energy_eV": 0.43, "by_charge_with_fermi_level_at_valence_band_top_eV": {"+1": -0.4}}, "rev-vdW-DF2": {"program": "VASP, shifted towards our DFT code", "charge": 1, "energy_eV": 0.6}, "agreement": {"on_the_sign": "they agree", "spread_eV": 0.17, "spread_as_percent_of_the_mean_size": 33}}, "explaining_quantities": {"about": "These are for the first supercell, and the charges that came out stable, except those whose energy is only an estimate. Each functional relaxes from the last one's structure, and stops once it's predicted to gain under 8 meV more (16 in r²SCAN, after its first step), so distances may be a few hundredths of an Å off its own minimum, or still the last one's. One k-point can split bonds that should be equal, by as much as 6% for a soft centre in a narrow gap, and so a splitting of that size doesn't show a real distortion. A guest's move off its site may be false too. Orbitals are Kohn–Sham ones at the supercell's one k-point, which misses the band edges, and count from that functional's own valence-band top with no correction for the cell's charge, so they aren't transition levels. The nearest atoms needn't all be bonded.", "host_band_edges_on_r²SCAN's_structure_with_the_mean_potentials_aligned": {"r²SCAN": {"valence_band_top_eV": 0.0, "conduction_band_bottom_eV": 1.28}, "HSE06": {"valence_band_top_eV": -0.18, "conduction_band_bottom_eV": 1.49}}, "host_static_permittivity_in_r²SCAN_principal_values": [12.6, 12.6, 12.6], "r²SCAN": {"moments_and_shares": "within VASP's atomic spheres", "nearest_atoms_of_the_replaced_atom_Å": {"Al": [2.45], "Ga": [2.46, 2.46, 2.46]}, "by_charge": {"+1": {"no_atom_moved_in_this_functional": true, "nearest_atoms_Å": {"Al": [2.66], "Ga": [2.68, 2.68, 2.68]}, "guest_off_its_site_Å": 0.02, "largest_move_of_a_host_atom_Å": 0.23, "the_cell's_moment_μB": 0, "highest_filled_orbital": {"eV": -0.72, "percent_on_the_guest": 2}, "lowest_empty_orbital": {"eV": 1.81, "percent_on_the_guest": 3}}}}, "HSE06": {"moments_and_shares": "Hirshfeld's and Voronoi's, in our DFT code", "nearest_atoms_of_the_replaced_atom_Å": {"Al": [2.45], "Ga": [2.46, 2.46, 2.46]}, "by_charge": {"+1": {"no_atom_moved_in_this_functional": true, "nearest_atoms_Å": {"Al": [2.66], "Ga": [2.68, 2.68, 2.68]}, "guest_off_its_site_Å": 0.02, "largest_move_of_a_host_atom_Å": 0.23, "the_cell's_moment_μB": 0, "highest_filled_orbital": {"eV": -0.76, "percent_on_the_guest": 2}, "lowest_empty_orbital": {"eV": 2.15, "percent_on_the_guest": 3}}}}, "DD-RSH-CAM": {"moments_and_shares": "Hirshfeld's and Voronoi's, in our DFT code", "nearest_atoms_of_the_replaced_atom_Å": {"Al": [2.45], "Ga": [2.46, 2.46, 2.46]}, "by_charge": {"+1": {"no_atom_moved_in_this_functional": true, "nearest_atoms_Å": {"Al": [2.66], "Ga": [2.68, 2.68, 2.68]}, "guest_off_its_site_Å": 0.02, "largest_move_of_a_host_atom_Å": 0.23, "the_cell's_moment_μB": 0, "highest_filled_orbital": {"eV": -0.74, "percent_on_the_guest": 2}, "lowest_empty_orbital": {"eV": 2.19, "percent_on_the_guest": 3}}}}}, "structure": {"host": {"relaxed_in": "r²SCAN", "relaxed_by": "our DFT code", "cell": {"a": 5.671}, "sites": [["Ga", "3c", 0, 0.5, 0.5], ["Al", "1a", 0, 0, 0], ["As", "4e", 0.2498, 0.2498, 0.2498]], "starting_structure": "an ordered model of a disordered alloy, made by putting other elements into a structure from the Materials Project or the Crystallography Open Database and relaxing it with the learned potential PET-OMat"}, "defect_in_r²SCAN": {"supercell_vectors_Å": [[-5.671, -5.671, 5.671], [-5.671, 5.671, 5.671], [-5.671, 0.0, -11.342]], "the_16_nearest_atoms_from_the_guest_by_charge_Å": {"+1": [["Al", -1.54, -1.53, -1.54], ["Ga", 1.54, 1.54, -1.56], ["Ga", -1.56, 1.54, 1.54], ["Ga", 1.54, -1.56, 1.54], ["As", 0.01, 2.85, 2.86], ["As", 2.86, 2.85, 0.0], ["As", 2.86, 0.01, 2.85], ["As", -2.87, -0.03, 2.85], ["As", -0.03, 2.85, -2.87], ["As", -2.87, 2.85, -0.03], ["As", 2.86, -0.03, -2.87], ["As", -0.02, -2.88, 2.86], ["As", 0.0, -2.87, -2.87], ["As", -2.87, -2.87, 0.0], ["As", -2.87, 0.0, -2.87], ["As", 2.86, -2.88, -0.03]]}}}, "notes": {"on all the methods": ["Charges from +1 to −1 were calculated, in a supercell of 48 atoms whose images lie 9.8 Å apart. There, at one mean-value k-point, away from Γ, VASP relaxed 17 defect structures with PBEsol, and then, with r²SCAN, the best at each charge that the defect held. A relaxation stops, often at its first step in the second functional, once it is predicted to gain under 4 meV more in the first or 8 meV in the second (16 after its first step), and that gain is counted. One that runs out of steps may have up to 50 meV left. The size correction (after Kumagai and Oba) uses a static permittivity of 12.6. Of the structures in PBEsol, 4 began from random distortions, at a charge of +1. Where PBEsol left other forms near the best there, the lowest few were relaxed in r²SCAN too. Last, two in PBEsol began from the best structure of a nearby charge. That stage found no clearly lower state that is counted.", "At a charge of +1, it has 1 Al at 2.66 Å and 3 Ga at 2.68 Å, where As had 1 Al at 2.45 Å and 3 Ga at 2.46 Å.", "At a charge of −1 the extra electrons spread widely from each of the search's usual starting structures that settled in PBEsol, whose conduction band lies too low. So four distorted starting structures were relaxed again at a k-point where that band lies 0.27 eV higher. The lowest structure that kept those electrons localised was relaxed in r²SCAN at the usual k-point, and kept them there too.", "Only the nearest neighbours are listed, so longer bonds may be left out.", "Every value leaves out spin–orbit coupling, which in r²SCAN narrows the host's gap by 0.10 eV (8%).", "The host was relaxed with its symmetry kept. On a coarser k-mesh that both codes took, VASP's gap with the supercell's PAW files differs from our DFT code's in HSE06 by −0.017 eV (−1.0%), and in DD-RSH-CAM by −0.084 eV (−4.5%). The conduction-band bottom is set by our DFT code's gap, so depths below it from VASP's cells would change by as much against VASP's own.", "DD-RSH-CAM's share of exact exchange comes from the electronic permittivity in r²SCAN, and wasn't made self-consistent. Fitted to the screening in the random-phase approximation on r²SCAN's bands, its inverse range is 1.20 Å⁻¹.", "The search can still miss a lower structure. In 91 settled defects of a random sample, twelve further random starting structures at each charge that they held lowered the least energy at some Fermi level by over 0.1 eV in 11, in r²SCAN's first supercell. The median of those falls was 0.4 eV (17% of the gap), and the largest 1.9 eV. Counting unstable charges too, 27 of 424 states fell by over 0.1 eV. This record's values include no such further random structures.", "To scale any error here, 0.1 eV is 6% of this crystal's gap in HSE06. The tests and other runs of ours that the methods' notes cite mostly used earlier builds of the programs."], "on r²SCAN": ["Aligned by the mean electrostatic potential, HSE06's valence-band top lies 0.18 eV below r²SCAN's, and its conduction-band bottom 0.21 eV above r²SCAN's, whose gap is 1.28 eV with the supercell's settings. Unless it is said below, a deep level stays put while those edges move, so its depth changes by that edge's shift.", "With r²SCAN, VASP also relaxed the states that are stable or nearly so in a larger supercell, of 96 atoms whose images lie 13.9 Å apart, and corrected them likewise. That changed their energies by −0.02 eV at +1. In that cell they and the perfect crystal were last relaxed with four k-points in place of one, which by itself changed their energies by up to 0.01 eV. The results include those changes, while the structures are the first cell's. Any other charge takes the change of the nearest one that was repeated. Counting from the valence-band top, the first cell alone gave (+1/0) shallow, under 0.01 eV from the conduction-band bottom by a hydrogen-like model.", "The level (+1/0) is shallow: no deeper state of its electron was found by a search that began in PBEsol, and a hydrogen-like model with a calculated band mass of 0.099 free-electron masses binds it by under 0.01 eV. No negative state was found to be stable in the gap (though the crossing (+1/−1) lies only 0.25 eV inside the conduction band).", "At a charge of −1 it or the atoms near it can rearrange, but the best such structure that was found misses being stable by 0.51 eV where it comes nearest: it has 1 Al at 2.63 Å and 2 Ga at 2.65 Å, where As had 1 Al at 2.45 Å and 3 Ga at 2.46 Å (of which 1 Ga is now 3.74 Å away), and one Ga atom has moved 1.5 Å away from the defect's site.", "These energies put the crystal 3 meV per atom above its competing phases of other formulas, which is within the functional's error, so it is taken as level with them, which narrows the chemical potentials' range or fixes them.", "With the Fermi level less than 0.33 eV above the valence-band top its energy is below zero, so it would form until it had pushed the Fermi level back.", "The chemical potentials rest on energies at 0 K in r²SCAN, by our DFT code, of the elements, the host and any competing phases, each relaxed within its symmetry and searched for lower magnetic states in small cells. Those phases were picked from lists of known and predicted crystals by earlier calculations and learned potentials' estimates, so one may have been missed. Unmeasured cells that seem to be only the host with a little of the guest weren't counted.", "The formation energy depends only on the difference between the two chemical potentials, and other pairs may give the same."], "on HSE06": ["Our DFT code then relaxed the perfect cell and three of the defect's structures in HSE06, on the same lattice. The perfect cell's atoms hardly moved. The valence-band top and the gap of 1.67 eV are HSE06's by our DFT code for the crystal's own cell, whose atoms were relaxed likewise, but on a k-mesh and with its symmetry kept. That hardly changed the gap.", "At each structure's end our DFT code searched for a lower electronic state, with the net spin free. The atoms were held in that search, so it can miss a state that is lower only once they have moved. For the states that count it found none more than 0.03 eV lower.", "With r²SCAN, VASP also relaxed the states that are stable or nearly so in a larger supercell, of 96 atoms whose images lie 13.9 Å apart, and corrected them likewise. That changed their energies by −0.02 eV at +1. In that cell they and the perfect crystal were last relaxed with four k-points in place of one, which by itself changed their energies by up to 0.01 eV. HSE06 wasn't run in that cell, and its energies at those charges are given the same changes. Any other charge takes the change of the nearest one that was repeated.", "As the Fermi level rises through the gap, the defect's charge goes from +1 to 0. (+1/0) is shallow: no deeper state of its electron was found, and a hydrogen-like model with a calculated band mass of 0.099 free-electron masses binds it by under 0.01 eV. No negative state was found to be stable in the gap (though the crossing (+1/−1) lies only 0.31 eV inside the conduction band).", "Counting from the valence-band top, the study from r²SCAN's energies, in the same gap, has (+1/0) shallow, under 0.01 eV from the conduction-band bottom by a hydrogen-like model.", "At a charge of −1 it can rearrange, but the best such structure that was found misses being stable by 0.62 eV where it comes nearest: it has 1 Al at 2.62 Å and 2 Ga at 2.66 Å, where As had 1 Al at 2.45 Å and 3 Ga at 2.46 Å (of which 1 Ga is now 3.70 Å away), and one Ga atom has moved 1.5 Å away from the defect's site.", "In HSE06 some of the charge is in a band at a charge of 0, so that state is left out.", "The defect's own relaxation in HSE06 gained 0.00 eV at +1 and 0.01 eV at −1.", "These further numbers aren't settled. A state at a charge of 0 isn't counted, since some of the charge is in a band. If it is counted, then by HSE06's own states, at +1, 0 and −1, (+1/0) lies 0.25 eV inside the conduction band. The energy of so spread an electron depends on the cell. At its one k-point, the perfect crystal's lowest empty level lies 0.60 eV above the conduction-band bottom, and the electron gains up to 0.12 eV by exchange with itself.", "A shallow level's depth isn't the hybrid's own, since the model takes the mass and permittivity that the study in r²SCAN used."], "on DD-RSH-CAM": ["Our DFT code then relaxed the perfect cell and three of the defect's structures in DD-RSH-CAM, on the same lattice. The perfect cell's atoms moved by up to 0.01 Å, which gained 0.01 eV, and the defect's structures were given the same moves beforehand. The valence-band top and the gap of 1.89 eV are DD-RSH-CAM's by our DFT code for the crystal's own cell, whose atoms were relaxed likewise, but on a k-mesh and with its symmetry kept. That widened the gap by 0.01 eV. DD-RSH-CAM's share of exact exchange falls from 100% at short range to 9% at long range, which is the inverse of the crystal's electronic permittivity, and is half way between at 0.4 Å.", "At each structure's end our DFT code searched for a lower electronic state, with the net spin free. The atoms were held in that search, so it can miss a state that is lower only once they have moved. For the states that count it found none more than 0.03 eV lower.", "With r²SCAN, VASP also relaxed the states that are stable or nearly so in a larger supercell, of 96 atoms whose images lie 13.9 Å apart, and corrected them likewise. That changed their energies by −0.02 eV at +1. In that cell they and the perfect crystal were last relaxed with four k-points in place of one, which by itself changed their energies by up to 0.01 eV. DD-RSH-CAM wasn't run in that cell, and its energies at those charges are given the same changes. Any other charge takes the change of the nearest one that was repeated.", "As the Fermi level rises through the gap, the defect's charge goes from +1 to 0. (+1/0) is shallow: no deeper state of its electron was found, and a hydrogen-like model with a calculated band mass of 0.099 free-electron masses binds it by under 0.01 eV. No negative state was found to be stable in the gap (though the crossing (+1/−1) lies only 0.11 eV inside the conduction band).", "Counting from the valence-band top, the study from r²SCAN's energies, in HSE06's gap of 1.7 eV, has (+1/0) shallow, under 0.01 eV from the conduction-band bottom by a hydrogen-like model.", "At a charge of −1 it can rearrange, but the best such structure that was found misses being stable by 0.24 eV where it comes nearest: it has 1 Al at 2.63 Å and 2 Ga at 2.66 Å, where As had 1 Al at 2.45 Å and 3 Ga at 2.46 Å (of which 1 Ga is now 3.64 Å away), and lies 0.3 Å off the site, and one Ga atom has moved 1.5 Å away from the defect's site.", "In DD-RSH-CAM some of the charge is in a band at a charge of 0, so that state is left out.", "The defect's own relaxation in DD-RSH-CAM gained 0.00 eV at +1 and 0.01 eV at −1.", "These further numbers aren't settled. A state at a charge of 0 isn't counted, since some of the charge is in a band. If it is counted, then by DD-RSH-CAM's own states, at +1, 0 and −1, (+1/0) lies 0.01 eV inside the conduction band. The energy of so spread an electron depends on the cell. At its one k-point, the perfect crystal's lowest empty level lies 0.42 eV above the conduction-band bottom, and the electron gains up to 0.17 eV by exchange with itself.", "A shallow level's depth isn't the hybrid's own, since the model takes the mass and permittivity that the study in r²SCAN used."]}, "run_times": ["HSE06 single point, with a search for lower states, in our DFT code (48 atoms): 113 s on 8 vCPUs (AMD EPYC).", "HSE06 relaxation, with a search for lower states, in our DFT code, 4 runs (48 atoms): 70 to 219 s each on 8 vCPUs (AMD EPYC, Intel Xeon).", "HSE06 band edges of the host in our DFT code (8 atoms): 5 s on 16 vCPUs (AMD EPYC).", "HSE06 relaxation of the host's own cell in our DFT code (8 atoms): 14 s on 8 vCPUs (AMD EPYC).", "HSE06 band edges of the host in our DFT code (8 atoms): 12 s on 8 vCPUs (AMD EPYC).", "DD-RSH-CAM single point, with a search for lower states, in our DFT code (48 atoms): 141 s on 8 vCPUs (AMD EPYC).", "DD-RSH-CAM relaxation, with a search for lower states, in our DFT code, 4 runs (48 atoms): 105 to 243 s each on 8 vCPUs (AMD EPYC, Intel Xeon).", "DD-RSH-CAM band edges of the host in our DFT code (8 atoms): 8 s on 16 vCPUs (AMD EPYC).", "DD-RSH-CAM relaxation of the host's own cell in our DFT code (8 atoms): 29 s on 8 vCPUs (Intel Xeon).", "DD-RSH-CAM band edges of the host in our DFT code (8 atoms): 76 s on 8 vCPUs (Intel Xeon).", "HSE06 single point of a reference in our DFT code, 2 runs (2 to 3 atoms): 22 to 28 s each on 8 vCPUs (AMD EPYC).", "r²SCAN single point, with a search for lower states, in our DFT code, 2 runs (48 atoms): 27 to 32 s each on 8 vCPUs (AMD EPYC).", "r²SCAN single point of a reference in our DFT code, 2 runs (2 to 3 atoms): 5 to 6 s each on 8 vCPUs (AMD EPYC)."]}